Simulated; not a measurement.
{"compound": "Ga2(tmeda)(Me)6", "formula": "C12H34Ga2N2", "g_per_mol": 345.9, "ligands_with_charges_guessed_from_their_bond_lengths": {"tmeda": "CN(C)CCN(C)C, bound by 2 N to 2 metal atoms", "Me": "[CH3-], bound by 1 C"}, "crystal": "The start is a measured structure (Byers et al., 1992, doi:10.1107/S0108270192001495; COD 2000464). As it's used here, it's in P2_1/c and is made of molecules, with 2 C12H34Ga2N2 in a primitive cell.", "method": "Plane-wave PAW DFT in VASP 6.6.1, at 520 eV, without spin–orbit coupling. rev-vdW-DF2 relaxed the crystal, with its cell and in its starting symmetry unless a mode at Γ proved clearly unstable, and the free molecule. r²SCAN-D4, r²SCAN+rVV10 and, in all but the dearest crystals, PBE0-D4 are single points on those structures. The compound is taken to stay this crystal and to evaporate whole: melting, other crystal forms, the loss of a ligand and decomposition weren't calculated, so a value doesn't show that it can be sublimed. Each molecule is in a cube that keeps it over 9 Å from its images, with a dipole correction. The crystal's k-mesh is 2×2×2 for its energies, in a primitive cell of 7.3×10.8×11.7 Å. PBE0's exact exchange is cut off at 7 Å in both phases. No larger or smaller molecule was tried in the vapour. Every method shares rev-vdW-DF2's harmonic vibrations. The crystal has no thermal expansion or disorder, which overstates the entropy of sublimation and the pressure. The gas is ideal, with one conformer and any mirror image. Above its melting point the real pressure is the liquid's, which is lower. The vibrations come from finite differences, of 0.007 Å in the gas and 0.015 Å in the crystal, in a cell of 200 atoms at one k-point, with Phonopy and no dipole–dipole correction. Imaginary modes count as real, and none as under 8 cm⁻¹. By our own approximation, each group that can turn has a weak further spring, so that its entropy tends to a free rotor's and doesn't grow without limit.", "known_errors": ["In a check against measurements, rev-vdW-DF2 met our marks for enthalpies and temperatures, but missed our mark for changes between like compounds. They're mostly halides, carbonyls, cyclopentadienyls and β-diketonates, with no amide or alkoxide. Some vibrations, single points and gases' shapes were redone after its first scores.", "On 69 measured crystals the enthalpy's mean error was 13% in rev-vdW-DF2, 13% in r²SCAN-D4, 19% in r²SCAN+rVV10 and 11% in PBE0-D4, with biases of +8%, +3%, +17% and +3%. Part of that is the measurements', as two of one compound differ by 13% on average, in the 39 that have several. In rev-vdW-DF2 the change between 92 like pairs was off by 14 kJ/mol (81% of its mean size), with the right sign in 40 of the 53 changes of 10 kJ/mol or more.", "On 29, the kelvins at which a measured pressure is reached were off by 8%, 12%, 8% and 12%, in that order of methods, and the pressures by a mean 1.0, 1.6, 1.0 and 1.7 powers of ten. For the 16 metal-organics, hypothetical packings included, log10 of the calculated pressure over the measured one averaged +1.2, +1.9, +0.1 and +2.4, and 9 M(acac)3's entropies of sublimation were 12 to 20% too high, which r²SCAN+rVV10's high enthalpies offset.", "Hypothetical packings were off by 24% in 25 enthalpies and 15% in 6 temperatures, in rev-vdW-DF2. The worst temperature, ZrBr4's, was off by -44%.", "A second DFT program, our DFT code, repeated 44 early crystals' static energies on the same structures. It differed by a mean 1.5% in r²SCAN+rVV10, but was always lower in rev-vdW-DF2: by 4 to 7% for compounds with carbon, and by up to 18% for halides.", "In small crystals, 680 eV (six tested) or finer grids (five) moved the static energies by 0.6% at most. Another 3 Å on the least vacuum and the mesh's least repeat (eleven) moved them by up to 0.3%, or 2% in SbI3. A larger cell for the vibrations moved six crystals' entropies by up to 1.6%, and their lowest optical modes by up to 7%, but in 39 whose first cell had forces of over 0.04 eV/Å it moved the entropy by up to 6%, and in 17 of those a low mode by 10 to 58%. ", "For a random 30 early molecules of over 35 atoms, a longer search of the gas's shapes, from another seed, gained at most 0.6 kJ/mol (0.3% of the static energy). "], "spin": {"net_unpaired_electrons": "0", "about": "No other spin of the crystal's own molecule was calculated."}, "sublimation": [{"change": "Ga2(tmeda)(Me)6, crystal → Ga2(tmeda)(Me)6, gas", "static_energy_kJ_per_mol": {"rev-vdW-DF2": 122.7, "r²SCAN-D4": 116.5, "r²SCAN+rVV10": 126.8, "PBE0-D4": 114.3, "range": "12.5 kJ/mol, 10% of their mean size"}, "enthalpy_at_298_K_kJ_per_mol": {"rev-vdW-DF2": 116.8, "r²SCAN-D4": 110.6, "r²SCAN+rVV10": 120.9, "PBE0-D4": 108.3, "range": "12.6 kJ/mol, 11% of their mean size"}, "entropy_at_298_K_and_1_bar_J_per_mol_K": 254, "zero_point_change_kJ_per_mol": -4.8}], "vapour_pressure_over_the_crystal": {"°C": [25, 50, 100, 150], "log10_Pa": {"r²SCAN-D4": [-1.1, 0.4, 2.7, 4.5], "r²SCAN+rVV10": [-2.9, -1.3, 1.3, 3.3], "PBE0-D4": [-0.7, 0.7, 3.1, 4.8]}, "K_at_which_it_is_133_Pa_(1_Torr)": {"rev-vdW-DF2": 379, "r²SCAN-D4": 359, "r²SCAN+rVV10": 393, "PBE0-D4": 351, "range": "42 K, 11% of their mean size"}}, "parts_of_the_first_static_energy_kJ_per_mol": {"parting_the_rigid_molecules_in_rev-vdW-DF2": 135.3, "their_relaxing_in_the_gas_in_rev-vdW-DF2": -12.6, "the_D4_term_of_r²SCAN-D4": 68.7, "the_D4_term_of_PBE0-D4": 109.6}, "in_rev-vdW-DF2": {"mean_bonds_Å": {"measured": {"Ga–C": 1.995, "Ga–N": 2.174}, "relaxed_crystal": {"Ga–C": 1.999, "Ga–N": 2.195}, "gas": {"Ga–C": 1.997, "Ga–N": 2.241}}, "crystal": {"density_g_per_cm3": 1.317, "short_contacts_between_molecules_Å": {"H···H": 2.2, "C···H": 2.78, "C···C": 3.73}, "lowest_optical_modes_at_Γ_cm-1": "23 38 38 43 44 44 49 57 58 60 63 67", "space_group": "P2_1/c", "hall_symbol": "-P 2ybc", "cell_Å_and_degrees": [10.817, 7.346, 12.888, 90.0, 121.577, 90.0], "fractional_sites": "Ga 0.7771 0.3259 0.5224; N 0.6938 0.0609 0.5374; C 0.7817 0.0037 0.6665; C 0.7128 0.9302 0.4594; C 0.5380 0.0860 0.4962; C 0.7927 0.4597 0.6639; C 0.9637 0.2565 0.5364; C 0.6176 0.4095 0.3581; H 0.7549 0.8641 0.6798; H 0.8971 0.0073 0.6957; H 0.7634 0.0981 0.7232; H 0.6798 0.7912 0.4673; H 0.6477 0.9744 0.3638; H 0.8277 0.9268 0.4874; H 0.4835 0.1353 0.4016; H 0.5335 0.1957 0.5525; H 0.6865 0.4855 0.6541; H 0.8619 0.3892 0.7513; H 0.8431 0.5932 0.6707; H 0.0350 0.3768 0.5636; H 0.0235 0.1501 0.6052; H 0.9457 0.2081 0.4485; H 0.5880 0.3057 0.2868; H 0.5186 0.4470 0.3576; H 0.6540 0.5318 0.3316"}, "gas": {"Ga2(tmeda)(Me)6": {"search": "The learned potential OrbMol-v2 relaxed 48 shaken starts, with any groups turned, and no other isomer tried. DFT relaxed the shape that it has in the crystal's start, and the potential's lowest. The second ended lower, by 8.1 kJ/mol.", "ligand_atoms_at_bonding_distance": "Ga has 3 C and 1 N (×2)", "dipole_D": 0.38, "symmetry_within_0.3_Å": {"symmetry_number": 1, "is_chiral": true}, "lowest_modes_cm-1": "11 24 31 48 64 85 96 104 112 125 126 136", "structure_Å": "Ga 1.905 -1.801 1.843; Ga -1.860 1.857 -1.849; N 1.157 -1.533 -0.254; N -1.240 1.422 0.260; C 0.225 -2.626 -0.601; C 2.345 -1.626 -1.131; C -0.307 2.469 0.726; C -2.470 1.482 1.081; C 0.542 -0.198 -0.474; C -0.662 0.062 0.423; C 2.722 0.000 2.123; C 0.274 -2.255 2.910; C 3.153 -3.333 1.569; C -0.167 2.452 -2.728; C -3.168 3.331 -1.537; C -2.623 0.077 -2.342; H -0.113 -2.536 -1.651; H 0.742 -3.586 -0.469; H -0.647 -2.613 0.062; H 2.059 -1.475 -2.189; H 3.073 -0.856 -0.842; H 2.807 -2.613 -1.016; H -0.040 2.311 1.788; H -0.793 3.448 0.617; H 0.605 2.470 0.119; H -2.242 1.246 2.137; H -3.201 0.756 0.699; H -2.902 2.487 1.017; H 0.247 -0.106 -1.535; H 1.332 0.542 -0.280; H -1.469 -0.646 0.185; H -0.383 -0.088 1.482; H 3.428 0.284 1.325; H 1.978 0.805 2.226; H 3.301 -0.023 3.061; H 0.599 -2.846 3.782; H -0.261 -1.373 3.296; H -0.450 -2.878 2.361; H 4.070 -3.057 1.026; H 3.460 -3.705 2.560; H 2.685 -4.183 1.046; H 0.578 1.658 -2.886; H 0.321 3.277 -2.184; H -0.434 2.847 -3.723; H -3.422 3.774 -2.514; H -2.758 4.146 -0.918; H -4.109 2.990 -1.079; H -1.863 -0.703 -2.503; H -3.176 0.187 -3.290; H -3.346 -0.297 -1.598"}}}, "doubts": ["Some of these results are doubtful; see the notes after them."], "notes_on_the_results": {"doubts": ["Free Ga2(tmeda)(Me)6 has 1 mode under 15 cm⁻¹ in size. Unless it's only a group's turning, such a mode swings too far in the harmonic model, and each may overstate the pressure two to four times."]}, "run_times": ["r²SCAN single point on a molecule, to choose its spin, in VASP (50 atoms): 66 s on 16 vCPUs (AMD EPYC).", "rev-vdW-DF2 relaxation of a crystal and its cell in VASP (100 atoms): 1,361 s on 16 vCPUs (AMD EPYC).", "rev-vdW-DF2 force constants of a crystal by finite differences in VASP, 3 runs (200 atoms): 3,651 to 4,639 s each on 16 vCPUs (AMD EPYC, Intel Xeon).", "phonons and free energies from the force constants, in Phonopy (100 atoms): 4 s on 4 vCPUs (Intel Xeon).", "single points on a crystal, up to r²SCAN+rVV10, in VASP (100 atoms): 410 s on 16 vCPUs (Intel Xeon).", "single points on a crystal, up to PBE0, in VASP (100 atoms): 1,502 s on 16 vCPUs (AMD EPYC).", "rev-vdW-DF2 single point on a molecule in its crystal's shape, in VASP (50 atoms): 128 s on 16 vCPUs (Intel Xeon).", "a search of a molecule's shapes, with the learned potential OrbMol-v2 (50 atoms): 208 s on 8 vCPUs (AMD EPYC).", "rev-vdW-DF2 relaxation of a molecule in VASP, 2 runs (50 atoms): 519 to 890 s each on 16 vCPUs (AMD EPYC).", "rev-vdW-DF2 force constants of a molecule by finite differences in VASP, 8 runs (50 atoms): 1,752 to 4,120 s each on 16 vCPUs (AMD EPYC, Intel Xeon).", "single points on a molecule, up to r²SCAN+rVV10, in VASP (50 atoms): 407 s on 16 vCPUs (Intel Xeon).", "single points on a molecule, up to PBE0, in VASP (50 atoms): 642 s on 16 vCPUs (AMD EPYC)."]}